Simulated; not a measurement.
{"formula": "K3SrCe2O6", "space_group": "C2/m", "property": "a calculation that gave no result", "of": {"calculation": "magnetocrystalline anisotropy", "settings": {"functional": "r2SCAN", "self-consistent": false}}, "method": {"name": "magnetocrystalline anisotropy, for the crystal as relaxed in r²SCAN+U (U = 1 eV on Ce)", "program": "dft"}, "notes": ["The remaining notes are on the crystal's structure and ground state.", "r²SCAN+U can choose the wrong magnetic order, or give one to a crystal that really has none."], "caution": "The crystal's structure or ground state is in some doubt; see the notes after the results.", "structure": {"cell": {"a": 6.283, "b": 10.877, "c": 6.554, "beta": 108.71}, "sites": [["K", "2a", 0, 0, 0], ["K", "4g", 0, 0.3362, 0], ["Sr", "2d", 0, 0.5, 0.5], ["Ce", "4h", 0, 0.1668, 0.5], ["O", "4i", 0.2078, 0, 0.6925], ["O", "8j", 0.2427, 0.3216, 0.6922]], "relaxed_in": "r²SCAN+U (U = 1 eV on Ce)", "starting_structure": "a calculated one from the Alexandria database"}, "ground_state": {"method": "r²SCAN+U", "program": "dft", "energy_above_hull_meV_per_atom": 0, "magnetic_order": "ferromagnetic", "kind_of_order_is_decided_in_this_method": false}, "notes_on_the_results": {"notes": ["The anisotropy is not settled, since the spins' response to spin–orbit coupling could not be solved.", "The remaining notes are on the crystal's structure and ground state.", "The magnetic order is undecided, since the lowest states are too close to rank with confidence.", "The ground state's Fermi level lies less than 0.1 eV above a gap of about 2.5 eV, with 1 electron between them for every 12 atoms, and less than 0.1 eV below a gap of about 1.0 eV, with 1 hole between them for every 12 atoms.", "The crystal comes out as a metal with its U, which suits insulators: a U favours moments, and an order of charges or orbitals that would open a gap can be missed."]}, "run_times": {"this_calculation": ["r²SCAN single point with force-theorem magnetic anisotropy, stopped by an error (12 atoms, 192 k-points, spin-polarised): 29 s on 16 vCPUs (AMD EPYC)."]}}